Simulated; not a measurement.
{"formula": "Hf2ZrZn", "space_group": "P4/mmm", "property": "Bader charges", "method": {"name": "r²SCAN, with Bader's analysis of the density", "program": "our DFT code", "known_error": "In our tests on over 100 crystals, our DFT code's and VASP's mean charges of an element differed by 0.01 e in the median, and by about 0.3 e at most, in perchlorates, where our DFT code's match a calculation with all the electrons."}, "notes": ["A Bader charge is not an oxidation state: in a salt it's usually smaller, and in an alloy it also counts how the atoms share the space.", "Our own script averages the atoms' charges, and gives any maximum of the density on a bond between two like atoms of a non-metal or metalloid to those atoms.", "Electrons between the atoms, as in an electride, count as an atom's unless the density has a maximum there.", "The values leave out spin–orbit coupling."], "structure": {"cell": {"a": 3.221, "c": 7.885}, "sites": [["Hf", "2g", 0, 0, 0.276], ["Zr", "1c", 0.5, 0.5, 0], ["Zn", "1d", 0.5, 0.5, 0.5]], "relaxed_in": "r²SCAN", "starting_structure": "a calculated one from the Alexandria database"}, "values": {"mean_charges_e": {"Hf": 0.31, "Zr": 0.55, "Zn": -1.17}, "mean_basin_volumes_Å3": {"Hf": 21.2, "Zr": 19.3, "Zn": 20.2}}, "ground_state": {"method": "r²SCAN", "program": "our DFT code", "energy_above_hull_meV_per_atom": 55, "magnetic_order": "none"}, "run_times": {"this_property": ["Our DFT code, r²SCAN single point with Bader charges (4 atoms, 2,560 k-points): 39 s on 4 vCPUs (Intel Xeon)."]}}